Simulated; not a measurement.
{"formula": "K2CrO4", "space_group": "Pnma", "property": "surface energy and band edges", "of": {"face": "(0 0 1)", "termination": "K, with 2 O at 0.48 Å beneath it as cut"}, "method": {"name": "r²SCAN on a slab, with HSE06 for the band edges that are marked so", "program": "dft", "known_error": "In our tests on ten faces, ionisation energies were on average 0.4 eV off in HSE06 and 0.8 in r²SCAN, and up to 1.1 and 1.7 too low (MgO), and seven faces' affinities 0.3 and 0.4 eV off on average, and up to 0.9 and 1.2; the surface energy is untested."}, "notes": ["The cut breaks 22.4 K–O (2.74 to 3.23 Å) bonds per nm², for the two new faces together.", "The slab is bare and stoichiometric. A learned potential (PET-OMat) chose its cut and starting positions, from which r²SCAN relaxed it, with its middle held. A reconstruction may have been missed.", "The remaining notes are on the crystal's structure and ground state.", "In a chromate or an alkali metal's vanadate, the gap in r²SCAN can be too wide, as four were by 15 to 23% in our tests."], "values": {"surface_energy_J_per_m2": 0.27, "ionisation_energy_eV": 5.81, "electron_affinity_eV": 2.48, "ionisation_energy_hse06_eV": 6.54, "electron_affinity_hse06_eV": 2.03, "gap_at_face_eV": 3.34, "tensile_surface_stress_averaged_over_directions_N_per_m": 0.1, "outer_atoms_move_out_from_slab_middle_A": {"K": -0.17}}, "structure": {"cell": {"a": 7.633, "b": 5.856, "c": 10.348}, "sites": [["K", "4c", 0.0128, 0.25, 0.198], ["K", "4c", 0.3364, 0.25, 0.9153], ["Cr", "4c", 0.2712, 0.25, 0.5781], ["O", "4c", 0.2001, 0.25, 0.4279], ["O", "4c", 0.4855, 0.25, 0.5813], ["O", "8d", 0.1959, 0.0214, 0.651]], "relaxed_in": "r²SCAN", "starting_structure": "a measured one from the Crystallography Open Database", "slab": {"atoms": 56, "thickness_A": 20.7, "surface_cell": {"a": 5.86, "b": 7.63, "gamma": 90.0}}}, "ground_state": {"method": "r²SCAN", "program": "dft", "energy_above_hull_meV_per_atom": 0, "magnetic_order": "none"}, "run_times": {"this_property": ["The learned potential PET-OMat, first guess at the structure, which DFT may not use (28 atoms): 10 s on 4 vCPUs (Intel Xeon).", "The learned potential PET-OMat, screening and relaxations of candidate slabs, 3 runs (at most 128 atoms): from 2.1 min (1 face) to 13 min (13 faces) on 16 vCPUs, summing to 20 min.", "r²SCAN relaxation in a fixed cell (28 atoms, 9 k-points, cell with vacuum, 6 steps): 36 s on 4 vCPUs (AMD EPYC).", "r²SCAN single point, 3 runs (28 atoms): from 13 s (36 k-points) to 63 s (12 k-points, cell with vacuum) on 4 vCPUs, summing to 90 s.", "r²SCAN relaxation in a fixed cell, 7 runs (cell with vacuum): from 29 s (56 atoms, 6 k-points, 6 steps) to 55 s (84 atoms, 6 k-points, 6 steps) on 16 vCPUs, summing to 4.4 min.", "r²SCAN single point, 10 runs (cell with vacuum): from 13 s (56 atoms, 6 k-points) to 48 s (84 atoms, 8 k-points) on 16 vCPUs, summing to 4.1 min.", "r²SCAN single point, 2 runs (28 atoms): 25 s (6 k-points, cell with vacuum) and 28 s (32 k-points) on 4 vCPUs (AMD EPYC).", "r²SCAN single point with band energies, 4 runs (cell with vacuum): from 54 s (84 atoms, 6 k-points, bands at 14 k-points) to 89 s (84 atoms, 8 k-points, bands at 18 k-points) on 16 vCPUs, summing to 4.4 min.", "r²SCAN single point with band energies (28 atoms, 18 k-points, bands at 1 k-point): 14 s on 4 vCPUs (AMD EPYC).", "HSE06 single point with band energies (28 atoms, 18 k-points, bands at 1 k-point): 17 s on 16 vCPUs (AMD EPYC).", "HSE06 single point, 4 runs (cell with vacuum): from 38 s (28 atoms, 6 k-points) to 2.4 min (56 atoms, 6 k-points) on 16 vCPUs, summing to 5.9 min.", "Together these used 11 vCPU-hours.", "These runs were for 4 cuts of its faces together."]}}